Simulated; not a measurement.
{"formula": "ICl", "space_group": "P2_1/c", "property": "relaxed structure and ground state", "method": {"name": "optB88-vdW", "program": "VASP 6.6.1", "in_general": "The crystal is relaxed with density functional theory in VASP, a plane-wave PAW code, using optB88-vdW, a nonlocal van der Waals functional, with spin. DFT starts from a learned potential's guess (PET-MAD or PET-OMat) where that lies near the starting structure, and from the starting structure too where the guess goes far. A few collinear magnetic orders are tried wherever a moment survives, and the relaxation keeps the starting symmetry unless such an order lowers it. All this is at 0 K, for perfectly ordered crystals, without zero-point energy, spin–orbit coupling or a Hubbard U. VASP gives the energies, forces and stresses, and our own optimiser moves the atoms and the cell, with the stress corrected for the finite cutoff."}, "structure": {"cell": {"a": 11.782, "b": 4.332, "c": 11.9, "beta": 117.09}, "sites": [["I", "4e", 0.1876, 0.1226, 0.1108], ["I", "4e", 0.2963, 0.6315, 0.867], ["Cl", "4e", 0.0913, 0.1435, 0.3837], ["Cl", "4e", 0.4757, 0.636, 0.3488]], "relaxed_in": "optB88-vdW", "starting_structure": "a measured one from the Crystallography Open Database", "before_relaxation": {"space_group": "P2_1/c", "cell": {"a": 12.357, "b": 4.38, "c": 11.9, "beta": 117.45}, "sites": [["I", "4e", 0.179, 0.134, 0.091], ["I", "4e", 0.297, 0.632, 0.861], ["Cl", "4e", 0.084, 0.152, 0.378], ["Cl", "4e", 0.462, 0.642, 0.342]]}}, "values": {"volume_Å3_per_atom": 33.8, "density_g_per_cm3": 3.99, "formation_energy_eV_per_atom": -0.273, "band_gap_eV": 1.49, "least_direct_gap_eV": 1.58, "magnetic_order": "none"}, "measured": ["Measured at an unlisted temperature: a = 12.357 Å, b = 4.380 Å, c = 11.900 Å and β = 117.45° (Wyckoff, Crystal Structures, volume 1, 1963; COD 9008992). The relaxed volume is 5.4% smaller. In the measured cell, the relaxed fractional coordinates put every atom within 0.22 Å of its measured place. One I atom's nearest Cl in the measured crystal lies at 2.44 Å, and in the relaxed one those two lie 2.61 Å apart. Either the calculation or the measurement may be at fault, since published coordinates are often much less sure than the cell."], "notes_on_the_results": {"notes": ["Relaxed ICl: space group P2_1/c, 16 atoms in the primitive cell, 33.80 Å³ per atom, 3.99 g/cm³", "Neighbours: I1 has 1 Cl at 2.61 Å and 1 I at 2.93 Å (Cl–I–I 179°). I2 has 2 Cl at 2.44 and 2.78 Å and 1 I at 2.93 Å. Cl1 has 2 I at 2.61 and 2.78 Å (105° apart). Cl2 has 1 I at 2.44 Å.", "The strongest bonds, judged by their lengths, form chains, and the shortest contact between those is Cl–Cl at 3.43 Å.", "DFT ends in this structure both from the starting structure and from a learned potential's guess.", "Formation energy: −0.273 eV per atom, from solid I₂ (space group Cmce) and Cl₂ molecules.", "Magnetism: no moments survive from a start with parallel spins.", "Band gap (optB88-vdW): 1.49 eV, indirect, from a point near k = (0, 0, 0.33) to a point near k = (0.44, 0, −0.54). At their nearest, the two edges' k-points lie 0.24 Å⁻¹ apart. The least direct gap is 1.58 eV, at a point near k = (0.33, 0, −0.57). Here k is in the reciprocal axes of the conventional cell."]}, "run_times": {"this_calculation": ["VASP, optB88-vdW single point, 2 runs (16 atoms, spin-polarised, light settings): 56 s (15 k-points) and 76 s (12 k-points) on 32 vCPUs (AMD EPYC).", "The learned potential PET-OMat, finite-difference Hessian to precondition DFT's relaxation, 4 runs (16 atoms): 10 to 11 s each on 4 vCPUs (AMD EPYC), summing to 43 s.", "VASP, optB88-vdW relaxation, 4 runs (16 atoms): from 2.4 min (15 k-points, 3 steps) to 4.9 min (12 k-points, 8 steps) on 32 vCPUs, summing to 14 min.", "VASP, optB88-vdW single point with band energies (16 atoms, 24 k-points, bands at 117 k-points): 3.3 min on 32 vCPUs (AMD EPYC).", "Together these used 10 vCPU-hours."]}}